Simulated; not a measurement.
{"film": "amorphous In–Ga–Zn oxide (In:Ga:Zn = 2:1:1)", "defect": "one added H", "method": "Plane-wave PAW DFT in VASP 6.6.1, with the potentials In_d, Ga_d_GW, Zn, O and H, at 450 eV, in a periodic amorphous cell of about 72 metal atoms, made self-consistent at the one k-point (¼, ¼, ¼). Each run begins with a rough one in PBEsol, which in a charged cell gives a BRMIX warning, as it starts from neutral atoms. Every run is a single point at a structure that r²SCAN relaxed in our DFT code, in a cell that a learned potential had quenched. A defect's structure is a minimum from a search about one site. It needn't be the lowest there, nor its charge the stable one. The cell has one defect for about 100 O, and a uniform background cancels any charge. Its O are matched to the perfect film's by the least movement, which also names any vacant site, and a distance from the defect is from the nearest of that site and its H. r²SCAN and LAK are meta-GGAs, and HSE06 is a screened hybrid. A quadrupole coupling, as NMR sees it, is C_Q = eQV_zz/h, where V_zz is the largest principal value in size of the electric field gradient at the nucleus, with the atoms at rest and no spin. η is that tensor's asymmetry, from 0 to 1, and near 1 the sign of C_Q means little. Q is 2.85783 for ²H, −25.58 for ¹⁷O, 772 for ¹¹⁵In, 107 for ⁷¹Ga and 122 for ⁶⁷Zn, in mb (Pyykkö, Mol. Phys. 116, 1328, 2018), the last good to 8%. The cores are frozen, so their polarisation is left out. The atoms described are any H, any hydroxyl's O, the nearest metal to any H on metal and, where electrons are trapped, the nearby metal or pair of metals whose spheres gain most s electrons in r²SCAN. Beside an H, those must also match the metals that hold the electrons in our DFT code. If that leaves no O or no metal, the most changed one is added, which is that within 4 Å whose 1s level the defect moves most, up or down. In, Ga and Zn count as bonded to O within 2.65, 2.35 and 2.5 Å, and to H within 2.45, 2.2 and 2.25, and H to O within 1.3.", "film's_making": "The film is modelled by 8 cubic, periodic and stoichiometric cells of 171 atoms, with no surface and no hydrogen of their own. A learned potential cooled each from a melt, at 10 K/ps from 1,900 to 700 K, at no pressure. r²SCAN relaxed the cells to zero pressure, though a cube keeps a shear stress of about 1 GPa, and aged them: it put a vacancy (neutral, and +2) or a proton at each O, or a hydride beside each metal atom, relaxed, undid that and relaxed again, and kept any form that was over 0.04 eV lower with no O–O or metal–metal bond. A wider search can still find lower ones. A sputtered or ALD film isn't made so, and its structure may differ.", "known_errors": "Against PySCF's r²SCAN with all electrons in 11 small molecules, the gradients at In, Ga and Zn were on average 10 to 12% too small with the usual potentials, and 2 to 4% with semicore ones, which free the next s and p shells. With either they were about 4% too small at O, and 3% too large at H. In four cells of amorphous InGaZnO₄, semicore potentials raised In's by 10%, Ga's by 9% and Zn's by 4%. No value here is corrected for that. In five defects' cells with the usual potentials, a cutoff of 600 eV or four k-points moved an element's in r²SCAN by under 1% on average. No larger cell was tried, and no second code has repeated a film.", "lab_check": "Against seven measured couplings of Zn, Ga and O in crystalline oxides and hydroxides, r²SCAN's median miss was 20%, which misses our bar of 15%, LAK's 20% and HSE06's 18%. r²SCAN's were 20 to 26% too small at three Ga, 43% at the one Zn, and up to 17% too large at three O. With semicore potentials, which we tried afterwards, its median miss was 18%. We found none at In or H, or in a film.", "series": "Quadrupole couplings: added H atoms in amorphous In–Ga–Zn oxide (In:Ga:Zn = 2:1:1)", "cell": {"name": "cell 2, site 155", "atoms_with_no_defect": "In36 Ga18 Zn18 O99", "side_Å": 13.01, "film's_density_g/cm³": 6.1}, "charge": "+1", "hydrogen_is": "a hydroxyl", "atoms_within_4_Å_of_the_defect_or_described_below,_by_their_numbers_in_this_cell,_xyz_in_Å": "H 171: 0.00 0.00 0.00; O 76: -0.25 0.91 0.26; O 127: 0.20 -1.46 -1.35; In 23: 1.20 2.12 -0.81; Ga 46: 0.83 -2.47 0.13; In 9: -1.90 1.41 -1.38; O 155: -0.25 -2.13 1.72; O 103: 2.26 -1.41 0.67; Ga 51: 0.70 -0.19 -2.69; In 15: -2.20 -1.31 1.24; In 8: 0.06 1.50 2.44; O 158: -2.94 0.08 -0.14; O 113: -0.19 1.51 -2.53; O 167: 2.25 0.67 -1.80; O 147: -2.01 -2.53 -0.49; O 110: 1.87 2.41 1.25; O 125: -1.54 -0.03 2.95; Ga 52: -1.42 -2.28 -2.22; O 151: 1.33 0.13 3.41; In 7: 3.63 -0.28 -0.44; Zn 70: 2.53 -1.28 2.55; O 146: -0.79 -1.02 -3.67; O 73: -2.73 2.89 -0.27; O 164: -0.59 3.38 2.02", "nuclei": [{"nucleus": "²H of atom 171", "is": "a hydroxyl's H", "neighbours_(and_how_many_O_each_metal_has)": "nearest O at 0.977 and 2.00 Å; its O has In at 2.18 Å (5 O), In at 2.28 Å (6 O), In at 2.38 Å (5 O)", "C_Q_MHz": {"r²SCAN": 0.262, "LAK": 0.261, "HSE06": 0.263}, "η": {"r²SCAN": 0.04, "LAK": 0.05, "HSE06": 0.04}}, {"nucleus": "¹⁷O of atom 76", "is": "a hydroxyl's O", "neighbours_(and_how_many_O_each_metal_has)": "In at 2.18 Å (5 O), In at 2.28 Å (6 O), In at 2.38 Å (5 O); H at 0.977 Å", "from_the_defect_Å": 0.98, "in_the_perfect_film": "In at 2.07 Å (5 O), In at 2.15 Å (6 O), In at 2.17 Å (5 O)", "moved_from_there_Å": 0.12, "in_the_perfect_film_in_r²SCAN": {"C_Q_MHz": 4.04, "η": 0.76}, "C_Q_MHz": {"r²SCAN": -5.78, "LAK": -6.12, "HSE06": -5.73}, "η": {"r²SCAN": 0.48, "LAK": 0.43, "HSE06": 0.5}}, {"nucleus": "¹¹⁵In of atom 23", "is": "the most changed metal within 4 Å", "neighbours": "O at 2.04, 2.04, 2.18, 2.18 and 2.29 Å; nearest metal Zn at 2.92 Å", "from_the_defect_Å": 2.57, "in_the_perfect_film": "O at 2.06, 2.07, 2.07, 2.20 and 2.36 Å; nearest metal Zn at 2.92 Å", "moved_from_there_Å": 0.16, "in_the_perfect_film_in_r²SCAN": {"C_Q_MHz": 245, "η": 0.52}, "C_Q_MHz": {"r²SCAN": -291, "LAK": -289, "HSE06": -310}, "η": {"r²SCAN": 0.62, "LAK": 0.62, "HSE06": 0.61}}], "other_atoms_within_4_Å": {"columns": "the atom (and its neighbours), its distance from the defect in Å, C_Q in MHz in the perfect film in r²SCAN, the same here in r²SCAN, LAK and HSE06, and η here in r²SCAN", "rows": ["O 127 (Ga3) 2.00 4.89 4.04 3.82 4.22 0.97", "Ga 46 (4 O) 2.61 21.1 -19.3 -19.6 -20.0 0.93", "In 9 (5 O) 2.74 -171 -226 -223 -239 0.92", "O 155 (In2GaZn) 2.75 -3.15 -2.90 -2.75 -3.01 0.56", "O 103 (InGaZn) 2.75 4.68 5.24 4.95 5.42 0.62", "Ga 51 (5 O) 2.79 11.4 12.1 11.9 12.3 0.42", "In 15 (6 O) 2.84 200 158 158 164 0.66", "In 8 (6 O) 2.87 -246 -365 -363 -389 0.21", "O 158 (In3Zn) 2.94 -1.50 1.55 1.42 1.68 0.96", "O 113 (In3Ga) 2.95 -2.65 -2.86 -2.74 -2.93 0.17", "O 167 (In2GaZn) 2.96 2.58 2.64 2.37 2.88 0.43", "O 147 (In2Ga) 3.27 3.57 3.46 3.26 3.64 0.70", "O 110 (In2GaZn) 3.29 -2.62 2.57 2.39 2.73 0.89", "O 125 (In3Ga) 3.33 -1.65 -1.50 1.44 -1.57 0.93", "Ga 52 (5 O) 3.48 7.6 -7.8 -8.0 -8.1 0.73", "O 151 (In3Zn) 3.66 2.07 2.26 2.01 2.37 0.81", "In 7 (5 O) 3.66 139 -128 -126 -135 0.88", "Zn 70 (4 O) 3.82 24.3 24.5 25.0 24.9 0.76", "O 146 (In2Ga2) 3.89 1.95 2.04 1.96 2.12 0.56", "O 73 (In3) 3.98 -2.22 -2.77 -2.53 -2.97 0.70", "O 164 (InZn2) 3.98 2.63 4.16 3.83 4.40 0.44"]}, "run_times": ["r²SCAN ground state, with core levels and field gradients, in VASP, 2 runs (171 to 172 atoms): 487 to 670 s each on 16 vCPUs (AMD EPYC).", "LAK ground state, with core levels and field gradients, in VASP (172 atoms): 970 s on 16 vCPUs (AMD EPYC).", "HSE06 ground state, with core levels and field gradients, in VASP (172 atoms): 2,934 s on 16 vCPUs (Intel Xeon)."]}